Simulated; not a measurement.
{"formula": "CsH", "space_group": "Fm-3m", "property": "Seebeck coefficient against doping and temperature", "of": {"carriers": "electrons"}, "method": {"name": "Boltzmann equation at a constant relaxation time, on r²SCAN's bands with spin–orbit coupling and without rVV10", "program": "The DFT code and BoltzTraP2 26.3.1", "known_error": "In our only tests with gaps over 1 eV in r²SCAN, on three oxides and TiCoSb, whose gaps reach 2.2 eV, it fell short of all 14 measured coefficients, typically by a third."}, "notes": ["BoltzTraP2 interpolated the bands from 78 k-points that symmetry leaves distinct, and misses further points near the edges by about 1 meV.", "Each mass is that of one parabolic band with as many electrons and the same conductivity or Seebeck coefficient.", "While one sign of carrier conducts, the coefficient depends on how the relaxation time changes with energy, and not on its length. The second set of values has scattering in proportion to the density of states, which in doped crystals missed measurements by more, nearly always falling short, and sometimes had the wrong sign.", "The highest power factor is sought among the dopings of 10¹⁷ to 10²¹ per cm³ that give the coefficient the carriers' own sign, and leave the Fermi level within 0.5 eV of the gap.", "Doping only moves the Fermi level in the static crystal's bands, which is crude at 10²¹ per cm³. Phonon drag and polarons are left out, and whether the crystal can be so doped or so heated isn't calculated.", "The remaining notes are on the crystal's structure and ground state.", "A real form can lie above another if it is made at high pressure or temperature. DFT can also misrank two forms, as r²SCAN puts rutile above anatase, and hcp Co above bcc.", "The gap in r²SCAN+rVV10 is typically 20 to 30% too narrow, by our tests."], "values": {"net_doping_per_cm3": [1e+18, 1e+19, 1e+20, 1e+21], "seebeck_coefficient_microvolt_per_K": {"300 K": [-515, -319, -140, -37], "600 K": [-606, -408, -218, -72], "900 K": [-660, -462, -268, -103]}, "seebeck_coefficient_with_scattering_by_density_of_states_microvolt_per_K": {"300 K": [-465, -271, -103, -20], "600 K": [-556, -359, -172, -42], "900 K": [-608, -411, -218, -64]}, "conductivity_over_relaxation_time_1e18_per_ohm_m_s": {"300 K": [0.059, 0.59, 5.8, 53], "600 K": [0.057, 0.57, 5.6, 52], "900 K": [0.055, 0.55, 5.5, 51]}, "fermi_level_above_the_conduction_band_bottom_eV": {"300 K": [-0.09, -0.03, 0.06, 0.29], "600 K": [-0.23, -0.11, 0.02, 0.28], "900 K": [-0.4, -0.22, -0.03, 0.26]}, "conductivity_mass_in_electron_masses": {"300 K": [0.48, 0.48, 0.49, 0.54], "600 K": [0.49, 0.49, 0.5, 0.54], "900 K": [0.51, 0.51, 0.52, 0.56]}, "seebeck_mass_in_electron_masses": {"300 K": [1.2, 1.2, 1.2, 1.2], "600 K": [1.2, 1.2, 1.2, 1.2], "900 K": [1.2, 1.2, 1.2, 1.2]}, "highest_power_factor_over_relaxation_time_1e10_W_per_m_K2_s": {"300 K": 11, "600 K": 31, "900 K": 56}, "doping_at_that_power_factor_per_cm3": {"300 K": 1e+20, "600 K": 3e+20, "900 K": 6e+20}, "seebeck_coefficient_at_that_power_factor_microvolt_per_K": {"300 K": -132, "600 K": -132, "900 K": -136}, "gap_of_these_bands_eV": 2.63}, "structure": {"cell": {"a": 6.288}, "sites": [["Cs", "4a", 0, 0, 0], ["H", "4b", 0.5, 0.5, 0.5]], "relaxed_in": "r²SCAN+rVV10", "starting_structure": "a measured one from the Crystallography Open Database"}, "ground_state": {"method": "r²SCAN+rVV10", "program": "dft", "energy_above_hull_meV_per_atom": 6, "magnetic_order": "none"}, "notes_on_the_results": {"notes": ["The bands have a gap of 2.63 eV, against a gap of 2.63 eV without spin–orbit coupling.", "Within 0.3 eV of their bottom, the conduction bands have minima at L (4 valleys). Valleys with a barrier of under 15 meV between them count as one.", "The remaining notes are on the crystal's structure and ground state.", "The crystal lies 6 meV per atom above another structure of this formula, one from the Materials Project in space group Pm-3m."]}, "run_times": {"this_property": ["r²SCAN single point, 2 runs (2 atoms): 3 s (5×5×5 k-mesh) and 6 s (9×9×9 k-mesh) on 4 vCPUs (AMD EPYC).", "r²SCAN single point with band energies, 3 runs (2 atoms, 5×5×5 k-mesh): from 3 s (bands at 12 k-points) to 5 s (bands at 48 k-points) on 4 vCPUs (AMD EPYC), summing to 12 s.", "r²SCAN+SOC single point with band energies, 3 runs (2 atoms, 5×5×5 k-mesh): from 6 s (bands at 35 k-points) to 9 s (bands at 22 k-points) on 4 vCPUs (Intel Xeon), summing to 22 s.", "BoltzTraP2, band interpolation and Boltzmann transport (2 atoms, 2 bands, 78 irreducible k-points): 5 s on 4 vCPUs (AMD EPYC).", "BoltzTraP2, band interpolation and search for valleys (2 atoms, 2 bands, 78 irreducible k-points): 4 s on 4 vCPUs (AMD EPYC).", "Together these used 3.5 vCPU-minutes."]}}